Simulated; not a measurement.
{"reaction": "AsH2(OEt) → AsH2 + OEt", "what": "Loss of OEt from ethoxyarsine as a radical, in the gas", "ligands": {"OEt": "ethoxo"}, "about": "Each species is calculated as one uncharged molecule in vacuum, in its lowest form found, whatever its form in a real solid, liquid or vapour. Molecules are chosen to fill series, and some have never been made.", "series": ["Loss of OEt from MH2(OEt) as a radical, in the gas", "Loss of X from AsH2X as a radical, in the gas", "Loss of OEt from As(OEt)Z2 as a radical, in the gas"], "method": {"program": "Our DFT code, in Gaussian basis sets, with all electrons and scalar relativity (X2C).", "structures": "Shapes, conformers and spins were searched with the learned potential OrbMol-v2. The lowest few of each spin were then relaxed in PBE0-D3(BJ), which also gave the harmonic vibrations. That used x2c-TZVPPall on C and H, and the energies' basis on other atoms.", "energies": "Single points on those structures, each with a search for lower electronic states, in x2c-TZVPPall (quadruple zeta from K on) with added diffuse functions, and with no counterpoise correction. Open shells are unrestricted, and so is a singlet where that lowers it. Each species has the spin that is lowest in ωB97M-V, which is the main method. ωB97M(2) is a double hybrid.", "CCSD(T)": "On restricted Hartree–Fock orbitals, in x2c-TZVPPall, plus MP2's change on going to x2c-QZVPPall with added diffuse functions. Hf to Hg instead have cc-pwCVTZ-PP and cc-pwCVQZ-PP, with core potentials. The valence is correlated, with any shells just under it, and the rest is frozen. It isn't extrapolated to a complete basis.", "ωB97M-V in PySCF": "A repeat in a second code, PySCF, on the same structures, in def2-TZVPPD, which has core potentials beyond Kr and otherwise no relativity.", "thermal_terms": "An ideal gas at 1 bar, of rigid rotors with PBE0-D3(BJ)'s unscaled harmonic vibrations. The entropy of modes under about 100 cm⁻¹ is damped by Grimme's formula. Only one conformer counts, so entropies and free energies of floppy molecules are rough. All the methods share these terms, and the spin–orbit shift.", "charges_and_bond_orders": "Intrinsic charges and spin populations come from our DFT code's own form of intrinsic atomic orbitals, and bond orders are Wiberg–Mayer indices in similar orbitals.", "spin_orbit_coupling": "Only degenerate radicals' first-order lowering is counted, from their PBE0 orbitals, or for a free atom from our DFT code's built-in PBE atom."}, "check_against_measurements": "This reaction counts as unchecked, as the check had too few cases like it. On 36 measured main-group bond enthalpies (nearly all to H, halogens or alkyls, and none of them to Ga or In), ωB97M-V is off by a mean of 10 kJ/mol (3.1%), and passes the marks that were set beforehand.", "check_of_the_search": "Of 139 random reactions that were searched again, with 2.5 times the effort and other random starts, 0 of 263 species and 2 of 32 saddles came out over 4 kJ/mol lower. The largest fall in a barrier was 41 kJ/mol (13%). The reaction enthalpies moved by a mean of 0.1 kJ/mol (0.04%). That leaves out 1 whose repeat hadn't ended.", "products_less_reactants": {"enthalpy_at_298_K_kJ_per_mol": {"ωB97M-V": 272.2, "PBE0-D3(BJ)": 262.3, "r²SCAN-D4": 255.3, "ωB97M(2)": 285.5, "CCSD(T)": 281.4, "ωB97M-V in PySCF": 277.5}, "agreement": "The 6 values agree on its sign. They span 30 kJ/mol, or 11% of ωB97M-V's.", "its_parts_kJ_per_mol": {"ωB97M-V electronic energy": 290.7, "spin–orbit shift": 0.0, "PBE0-D3(BJ) zero-point energy": -24.3, "heating to 298 K": 5.8}, "PBE0-D3(BJ)_entropy_at_298_K_J_per_mol_K": 179, "ωB97M-V_Gibbs_energy_at_1_bar_kJ_per_mol": {"298 K": 219, "500 K": 182, "700 K": 146}, "D3(BJ)_dispersion's_part_of_PBE0's_value_kJ_per_mol": 7.1}, "the_broken_bond_in_PBE0-D3(BJ)": {"ligand": "OEt", "distances_Å": {"As–O": 1.783}, "bond_order": 0.84, "relaxed_force_constant_N_per_m": 357, "ligand's_intrinsic_charge_e": -0.39, "ligand's_Bader_charge_e": -0.59, "electronic_energy_to_part_the_unrelaxed_fragments_kJ_per_mol": 291, "their_relaxation_afterwards_kJ_per_mol": {"the rest": 0, "the ligand": -10}}, "ceilings_on_the_rate": {"method": "A rough ceiling, as no path was searched: the equilibrium constant, times the rate at which the two products would rejoin if every collision of hard spheres 5 Å across did so, and at most kT/h. A barrier to rejoining, a change of spin or the need to line up makes the real rate lower, perhaps by powers of ten. It's the forward rate alone, in the high-pressure limit, so a small molecule at a reactor's pressure can be far slower, and a surface far faster. The rates aren't checked against measurements, and an error of 10 kJ/mol changes one 8-fold at 300 °C. The methods share their entropies, whose error can be tenfold too, and isn't in the spread.", "200 °C": {"log10_of_the_rate_per_s": {"ωB97M-V": -10.8, "PBE0-D3(BJ)": -9.7, "r²SCAN-D4": -8.9, "ωB97M(2)": -12.3, "CCSD(T)": -11.8}, "spread_across_methods_in_powers_of_ten": 3.3, "in_ωB97M-V": {"set_by": "the products' parting", "ΔH_kJ_per_mol": 273, "log10_of_the_prefactor_of_exp(−ΔH/RT)_per_s": 19.3}}, "300 °C": {"log10_of_the_rate_per_s": {"ωB97M-V": -5.6, "PBE0-D3(BJ)": -4.7, "r²SCAN-D4": -4.0, "ωB97M(2)": -6.8, "CCSD(T)": -6.4}, "spread_across_methods_in_powers_of_ten": 2.8, "in_ωB97M-V": {"set_by": "the products' parting", "ΔH_kJ_per_mol": 272, "log10_of_the_prefactor_of_exp(−ΔH/RT)_per_s": 19.3}}, "400 °C": {"log10_of_the_rate_per_s": {"ωB97M-V": -1.9, "PBE0-D3(BJ)": -1.1, "r²SCAN-D4": -0.6, "ωB97M(2)": -2.9, "CCSD(T)": -2.6}, "spread_across_methods_in_powers_of_ten": 2.3, "in_ωB97M-V": {"set_by": "the products' parting", "ΔH_kJ_per_mol": 272, "log10_of_the_prefactor_of_exp(−ΔH/RT)_per_s": 19.2}}}, "species": [{"species": "AsH2(OEt)", "name": "ethoxyarsine", "formula": "C2H7AsO", "spin": "singlet", "starts_relaxed": {"by the learned potential": 32, "by DFT, until clearly higher": 2}, "in_PBE0-D3(BJ)": {"bonds_to_the_centre": [{"ligand": "H", "count": 2, "distances_Å": {"As–H": 1.535}, "bond_order": 0.95, "relaxed_force_constant_N_per_m": 260, "ligand's_intrinsic_charge_e": -0.06}, {"ligand": "OEt", "count": 1, "distances_Å": {"As–O": 1.783}, "bond_order": 0.84, "relaxed_force_constant_N_per_m": 357, "ligand's_intrinsic_charge_e": -0.39}], "angles_degrees": {"H–As–H": [90], "H–As–O": [97, 98]}, "centre's_charge_e": {"intrinsic": 0.51, "Bader": 1.18}, "dipole_moment_D": 1.27, "highest_filled_level_eV": -7.83, "orbital_gap_eV": 7.28, "zero_point_energy_kJ_per_mol": 225.6, "entropy_at_298_K_J_per_mol_K": 326, "strongest_harmonic_infrared_bands_[cm⁻¹,km/mol]": [[668, 64], [1101, 88], [1139, 84], [2116, 277], [3136, 41]], "atoms_Å": "As 0.000 0.000 0.000; H 1.014 -0.868 -0.759; H -0.619 0.443 -1.333; C -2.521 -3.188 -0.096; C -1.530 -2.192 -0.645; O -1.171 -1.289 0.383; H -2.084 -3.745 0.734; H -2.813 -3.897 -0.873; H -3.416 -2.681 0.264; H -1.965 -1.639 -1.489; H -0.634 -2.704 -1.020"}}, {"species": "AsH2", "name": "arsenic dihydride", "formula": "H2As", "spin": "doublet", "⟨S²⟩_in_ωB97M-V": 0.753, "starts_relaxed": {"by the learned potential": 8, "by DFT, until clearly higher": 3}, "in_PBE0-D3(BJ)": {"bonds_to_the_centre": [{"ligand": "H", "count": 2, "distances_Å": {"As–H": 1.523}, "bond_order": 1.0, "relaxed_force_constant_N_per_m": 280, "ligand's_intrinsic_charge_e": -0.01}], "angles_degrees": {"H–As–H": [91]}, "centre's_charge_e": {"intrinsic": 0.02, "Bader": 0.55}, "centre's_intrinsic_spin_population": 1.05, "dipole_moment_D": 0.19, "highest_filled_level_eV": -6.86, "orbital_gap_eV": 3.76, "zero_point_energy_kJ_per_mol": 32.2, "entropy_at_298_K_J_per_mol_K": 225, "strongest_harmonic_infrared_bands_[cm⁻¹,km/mol]": [[1001, 18], [2181, 99], [2194, 110]], "atoms_Å": "As 0.000 0.000 0.000; H -0.343 -0.314 1.450; H 1.233 -0.890 0.081"}}, {"species": "OEt", "name": "ethoxyl radical", "formula": "C2H5O", "smiles": "CC[O]", "spin": "doublet", "⟨S²⟩_in_ωB97M-V": 0.754}], "run_times": ["search over shapes, conformers and spins, with the learned potential OrbMol-v2, 3 runs (3 to 11 atoms): 10 to 55 s each on 4 vCPUs (AMD EPYC).", "PBE0-D3(BJ) relaxations and vibrations, in our DFT code, 3 runs (3 to 11 atoms): 29 to 106 s each on 4 vCPUs (AMD EPYC).", "single points in four functionals, with PBE0's charges and bond orders, in our DFT code, 3 runs (3 to 11 atoms): 12 to 75 s each on 4 vCPUs (AMD EPYC).", "CCSD(T) in a triple-zeta basis, and MP2 in a quadruple-zeta one, in our DFT code (11 atoms): 26 s on 16 vCPUs (AMD EPYC).", "CCSD(T) in a triple-zeta basis, and MP2 in a quadruple-zeta one, in our DFT code (3 atoms): 5 s on 4 vCPUs (AMD EPYC).", "CCSD(T) in a triple-zeta basis, and MP2 in a quadruple-zeta one, in our DFT code (8 atoms): 27 s on 8 vCPUs (AMD EPYC).", "PBE0-D3(BJ) single points of the two unrelaxed fragments, in our DFT code (8 atoms): 10 s on 4 vCPUs (AMD EPYC)."]}